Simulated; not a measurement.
{"formula": "Hf2Fe2Al", "space_group": "Cmmm", "property": "magnetic ground state among collinear orders", "method": {"name": "r²SCAN", "program": "dft", "known_error": "On metals of V to Ni other than oxides and halides in our tests, it told rightly whether a magnet has a net moment or is an antiferromagnet in 82 of 96, made strong magnets' net moments 14% too large on average, and gave moments to 13 of 22 that have no magnetic order. Its competing phases and elements may have used any of our builds. Put on one zero, their energies agreed within 0.13 meV per atom in nine of ten, but about one magnetic run in fifty ended in another state."}, "notes": ["The moments are spins alone, and a site's is that within a sphere whose radius is about 0.4 of its atom's shortest bond.", "The values with spin–orbit coupling rest on a further run, with no atom moved and the spins started along c. All the others leave it out.", "Moments that are too large can reverse the polarisation's sign, as they do in iron.", "r²SCAN puts the magnetic metals Cr, Fe and Co too low in energy beside many of their compounds, so one that has been made can seem unstable, most of all where that element is among its competing phases.", "In our tests r²SCAN made most magnetic metals' net moments too large, a few by over half. A weak moment can be several times too large, and even a large one may not be real."], "caution": "Some of these results are doubtful; see the notes after them.", "values": {"magnetic_order": "ferromagnetic", "kind_of_order_is_decided_in_this_method": true, "net_moment_μB_per_formula_unit": 3.25, "magnetisation_T": 0.46, "site_moments_μB": {"Hf": -0.22, "Fe": 2.12}, "spin_polarisation_at_fermi_level_percent": -21, "with_spin_orbit": {"sizes_of_spin_moments_μB": {"Hf": 0.22, "Fe": 2.11}, "net_spin_moment_μB_per_formula_unit": 3.24}, "without_it_on_the_same_k_points": {"sizes_of_spin_moments_μB": {"Hf": 0.22, "Fe": 2.11}, "net_spin_moment_μB_per_formula_unit": 3.23}, "list_of_orders": [{"order": "parallel spins", "energy_meV_per_magnetic_atom": 0}, {"order": "spins opposed in none of the Fe–Fe pairs at 2.32 Å, none at 3.39 Å and all at 5.33 Å", "energy_meV_per_magnetic_atom": 6.8}, {"order": "spins opposed in 1/4 of the Fe–Fe pairs at 2.32 Å, none at 3.39 Å and all at 5.33 Å", "energy_meV_per_magnetic_atom": 92}, {"order": "spins opposed in half of the Fe–Fe pairs at 2.32 Å, none at 3.39 Å and none at 5.33 Å", "energy_meV_per_magnetic_atom": 141}, {"order": "spins opposed in all of the Fe–Fe pairs at 2.32 Å, none at 3.39 Å and none at 5.33 Å", "energy_meV_per_magnetic_atom": 151}]}, "structure": {"cell": {"a": 3.59, "b": 13.595, "c": 3.391}, "sites": [["Hf", "4i", 0, 0.1263, 0], ["Fe", "4j", 0, 0.3041, 0.5], ["Al", "2c", 0.5, 0, 0.5]], "relaxed_in": "r²SCAN", "starting_structure": "a guess, made by putting other elements into a structure that a learned potential had relaxed, and scaling its cell"}, "ground_state": {"method": "r²SCAN", "program": "dft", "energy_above_hull_meV_per_atom": 190}, "notes_on_the_results": {"notes": ["By their coarse meshes of k-points, the list's energies can be several meV off.", "The polarisation is averaged over about 0.1 eV, and is negative since it favours the minority spin.", "This is the lowest state found from 24 collinear starts. The list's distances and energies, per Fe, are from rougher runs with fewer k-points, on the structure relaxed from parallel spins. With the full k-points, and relaxed only where that promised a gain, the best other state lies 7.7 meV per Fe higher. The list leaves out further states, from +144 up."]}}